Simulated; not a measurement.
{"formula": "AlH3", "space_group": "R-3c", "property": "relaxed structure and ground state", "method": {"name": "r²SCAN0", "program": "dft", "in_general": "The crystal is relaxed with density functional theory in a plane-wave PAW code, using r²SCAN0, a hybrid of r²SCAN with a quarter of exact exchange, with spin. DFT starts from a learned potential's guess (PET-MAD or PET-OMat) where that lies near the starting structure, and from the starting structure too where the guess goes far. A few collinear magnetic orders are tried wherever a moment survives, and the relaxation keeps the starting symmetry unless such an order lowers it. All this is at 0 K, for perfectly ordered crystals, without zero-point energy, spin–orbit coupling, a Hubbard U or long-range dispersion forces. Here r²SCAN relaxes each crystal first and searches its magnetic orders. r²SCAN0 then relaxes it again on a coarser k-mesh, and its energy is corrected to the usual mesh by the change that r²SCAN shows between the two. In HSE06, where we tested it, that leaves an error of about 2 meV per atom in an insulator, and up to 20 in a metal. Where both functionals give a crystal no moments and a gap of over 0.15 eV, and r²SCAN shows that the coarser mesh displaces its structure, that is corrected in the same way."}, "structure": {"cell": {"a": 4.4, "c": 11.708}, "sites": [["Al", "6b", 0, 0, 0], ["H", "18e", 0.3697, 0, 0.25]], "relaxed_in": "r²SCAN0", "starting_structure": "a calculated one from the Materials Project", "before_relaxation": {"space_group": "R-3c", "cell": {"a": 4.407, "c": 11.711}, "sites": [["Al", "6b", 0, 0, 0], ["H", "18e", 0.3674, 0, 0.25]]}}, "values": {"volume_Å3_per_atom": 8.18, "density_g_per_cm3": 1.52, "formation_energy_eV_per_atom": -0.088, "band_gap_eV": 4.81, "least_direct_gap_eV": 4.94, "magnetic_order": "none"}, "notes_on_the_results": {"notes": ["Relaxed AlH₃: space group R-3c, 8 atoms in the primitive cell, 8.18 Å³ per atom, 1.52 g/cm³", "Neighbours: Al has 6 H at 1.70 Å [AlH₆ octahedron]. H has 2 Al at 1.70 Å (141° apart). The shortest Al–Al distance is 3.20 Å.", "Formation energy: −0.088 eV per atom, from fcc Al (space group Fm-3m) and H₂ molecules.", "Magnetism: no moments.", "r²SCAN had relaxed the crystal to 8.34 Å³ per atom.", "Band gap (r²SCAN0): 4.81 eV, indirect, from a point near k = (0.13, 0.29, 0.9) to Γ. The least direct gap is 4.94 eV, at Γ. On this structure r²SCAN's gap is 3.16 eV, and its least direct gap is 3.27 eV. Here k is in the reciprocal axes of the conventional cell."]}, "run_times": {"this_calculation": ["r²SCAN single point, 4 runs (8 atoms): from 3 s to 5 s (both of those: 9×9×9 k-mesh) on 4 vCPUs (AMD EPYC), summing to 15 s.", "r²SCAN relaxation (8 atoms, 5×5×5 k-mesh, 6 steps): 6 s on 4 vCPUs (AMD EPYC).", "r²SCAN0 relaxation (8 atoms, 50 k-points, 7 steps): 17 s on 16 vCPUs (Intel Xeon).", "r²SCAN single point with band energies, 3 runs (8 atoms, 162 k-points): from 3 s (bands at 37 k-points) to 5 s (bands at 95 k-points) on 4 vCPUs (AMD EPYC), summing to 11 s.", "r²SCAN0 single point with band energies (8 atoms, 108 k-points, bands at 3 k-points): 7 s on 16 vCPUs (AMD EPYC).", "Together these used 8.5 vCPU-minutes."]}}